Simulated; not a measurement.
{"formula": "Te2Se", "space_group": "P6_3mc", "property": "point defect", "of": {"defect": "Se vacancy"}, "method": {"name": "DD-RSH-CAM supercell at one k-point, with the atoms held where r²SCAN+rVV10 left them after a search in PBEsol, and corrected for its size", "program": "VASP 6.6.1, with our DFT code for the band gap and the permittivities, our DFT code for the step to the valence-band top, and pydefect 0.10.1 for the correction", "known_error": "Seven anion vacancies' levels were 0.2 eV from measured ones on average. Any check of this hybrid's levels against measurement, here or in the notes, used r²SCAN's step from the supercell's highest filled level to the valence-band top. None was repeated with the hybrid's own step, which is used here. That step is calculated in our DFT code, and is taken to be the same in VASP."}, "notes": ["Charges from +2 to −4 were calculated, in a supercell of 48 atoms whose images lie 10.8 Å apart. There, at one mean-value k-point, away from Γ, VASP relaxed 23 defect structures with PBEsol, and then, with r²SCAN+rVV10, the best at each charge that the defect held. A relaxation stops, often at its first step in the second functional, once it is predicted to gain under 4 meV more in the first or 8 meV in the second, and that gain is counted. One that runs out of steps may have up to 50 meV left. The size correction (after Kumagai and Oba) uses a static permittivity of 18 to 194 by axis.", "The remaining notes are on the crystal's structure and ground state.", "Without spin–orbit coupling, a narrow gap in r²SCAN+rVV10 of a compound of Sb, Te, Hg or Tl can be too wide as well as too narrow.", "With spin–orbit coupling a gap in r²SCAN+rVV10 is usually too narrow, so it needn't be nearer the real one than the gap without."], "caution": "Some of these results are doubtful; see the notes after them.", "structure": {"cell": {"a": 4.07, "c": 12.738}, "sites": [["Te", "2a", 0, 0, 0], ["Te", "2b", "1/3", "2/3", 0.1472], ["Se", "2b", "1/3", "2/3", 0.7738]], "relaxed_in": "r²SCAN+rVV10", "starting_structure": "a calculated one from the Open Quantum Materials Database"}, "values": {"host_band_gap_eV": 0.7, "stable_charges": [2, 0], "further_charges_may_be_stable": true, "transition_levels": [{"charges": "+2/0", "above_valence_band_eV": 0.59, "below_conduction_band_eV": 0.11}]}, "ground_state": {"method": "r²SCAN+rVV10", "program": "our DFT code", "energy_above_hull_meV_per_atom": 56, "magnetic_order": "none"}, "notes_on_the_results": {"notes": ["VASP then ran DD-RSH-CAM on three of the defect's structures and on the perfect cell, with the atoms held. Those are the states that were stable in r²SCAN or might become so, and the hybrid hasn't tested any other charge. The valence-band top is the perfect cell's highest level, moved by DD-RSH-CAM's own step from its k-point to the true top, and the gap of 0.7 eV is DD-RSH-CAM's by our DFT code. These values leave out spin–orbit coupling, which narrows the ground state's gap by 0.31 eV. The step from the perfect cell's highest filled level to the valence-band top is 0.15 eV, by two DD-RSH-CAM runs in our DFT code on r²SCAN+rVV10's structures: the perfect supercell at its one k-point, and the crystal's own cell on a k-mesh. Having only one k-point shifts that level, usually downwards through the exact exchange, and counting the step from it cancels that error. DD-RSH-CAM's share of exact exchange falls from 100% at short range to 4% at long range, which is the inverse of the crystal's electronic permittivity, and is half way between at 0.4 Å.", "As the Fermi level rises through the gap, the defect's charge goes from +2 to 0. (+2/0) lies 0.59 eV above the valence-band top and 0.11 eV below the conduction-band bottom. It takes more than one electron at once, but there the charge +1 lies 0.03 eV higher, so near that a negative U isn't shown. No negative state was found to be stable in the gap.", "Counting from the valence-band top, the study from r²SCAN+rVV10's energies, in HSE06's gap of 0.8 eV, has (+2/0) at 0.60 eV. That puts (+2/0) 0.20 eV below HSE06's conduction-band bottom.", "At a charge of 0, its 3 nearest Te (at first 2.85 Å away) move by up to 0.1 Å outwards and 0.3 Å inwards. At a charge of +2, its 3 nearest Te (at first 2.85 Å away) move about 0.1 Å outwards.", "In r²SCAN another spin lay about as low at a charge of 0. The hybrid wasn't run with that spin, so such a charge may be more stable than it seems here.", "The remaining notes are on the crystal's structure and ground state.", "The crystal's relaxation began in space group Cmc2_1 with 6 atoms in the primitive cell, and ended within 0.03 Å of the higher symmetry of space group P6_3mc.", "The crystal lies 56 meV per atom above another structure of this formula, one from our own calculations in space group C2, whose strongest bonds, judged by their lengths, form chains."]}, "run_times": {"this_property": ["Our DFT code, r²SCAN DFPT permittivity and Born charges with their ground state (6 atoms, 243 k-points, 784-point k-mesh for the density and further k-points of its own for the field's response): 88 s on 16 vCPUs (AMD EPYC).", "Our DFT code, RPA@r²SCAN dielectric matrix at one q-point with its ground state (6 atoms, 4 k-points, 762 empty bands, 150 eV screening cutoff): 14 s on 16 vCPUs (AMD EPYC).", "Our DFT code, DD-RSH-CAM single point (6 atoms, 96 k-points): 50 s on 16 vCPUs (AMD EPYC).", "Our DFT code, DD-RSH-CAM's screened stand-in single point with band energies (6 atoms, 96 k-points, bands at 9 k-points): 2.8 min on 16 vCPUs (Intel Xeon).", "Our DFT code, r²SCAN single point, 2 runs (6 atoms): 11 s (48 k-points) and 18 s (243 k-points) on 4 vCPUs (AMD EPYC).", "Our DFT code, r²SCAN single point with band energies, 4 runs (6 atoms, 128 k-points): from 14 s (bands at 10 k-points) to 35 s (bands at 147 k-points) on 4 vCPUs (AMD EPYC), summing to 93 s.", "Our DFT code, HSE06 single point with band energies (6 atoms, 96 k-points, bands at 9 k-points): 2.6 min on 16 vCPUs (AMD EPYC).", "Our DFT code, r²SCAN single point with band energies (6 atoms, 96 k-points, bands at 4 k-points): 12 s on 4 vCPUs (AMD EPYC).", "Our DFT code, r²SCAN DFPT Γ-point phonons, permittivity and Born charges with their ground state (6 atoms, 243 k-points, 784-point k-mesh for the density and further k-points of its own for the field's response): 1.7 min on 16 vCPUs (AMD EPYC).", "pydefect, finite-size charge corrections, 28 runs: 2 to 4 s each on 4 vCPUs (AMD EPYC), summing to 76 s.", "Our DFT code, DD-RSH-CAM single point of the perfect supercell for the step to the valence-band top (48 atoms, 1 k-point): 32 s on 16 vCPUs (Intel Xeon).", "Our DFT code, DD-RSH-CAM single point with band edges for the step to the valence-band top (6 atoms, 98 k-points): 51 s on 16 vCPUs (Intel Xeon).", "Its runs, timed or not, include those on the perfect crystal, and the semilocal search for the defect's structures."]}}